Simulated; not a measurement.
{"formula": "Ca4LaPd2", "space_group": "P2_1/m", "property": "orbital make-up of the electronic states", "method": {"name": "r²SCAN, with Löwdin's projections of the states", "program": "our DFT code", "known_error": "In our tests on 61 crystals, our DFT code and VASP agreed within 0.05 eV on a centre and 1 point on a share nine times in ten, but another choice of orbitals often changes a share by 10 to 60% of itself, and typically moves a centre by 0.1 eV, or by 0.3 for an early metal's d and 0.7 for a metal's p."}, "notes": ["Our DFT code projects the states on free atoms' orbitals, made orthogonal by Löwdin's method, and our own script averages over energy, so counts and shares are approximate.", "A shell's centre is the mean energy of the middle 80% of its filled states, over all its element's atoms, and its marks are the means around their 10% and 90% points. Its count includes its share of the bonds, so a formally empty shell has one too.", "Energies are from the Fermi level, and states are counted down to −12 eV, or −17 for La 5d. A shell may have gaps between its marks, so its centre is a mean and needn't be a level. Weight in a distant band can pull a mark far out, and the centre too.", "Densities of states are of both spins, and are converged to about 5%, except beside narrow peaks and in dips. Those at the Fermi level are averaged over about 0.1 eV, so beside a steep edge they take in its tail.", "The rest of the states lies in shells that aren't named, such as most elements' outer s, or in no orbital, as between the atoms. Most metals' empty p shells aren't projected on, so their neighbours' counts and shares take in part of that weight.", "The empty d shell of Ca is projected on for the shares, and not for the counts.", "The d shells of Ca and La are wide enough to take in part of the neighbours' states, so their weight in the filled states and at the Fermi level can be too high.", "The f shell of La is empty in the free atom, so its count is mixed in from other states, and its weight in the filled states and at the Fermi level depends much on the projection."], "caution": "The crystal's structure or ground state is in some doubt; see the notes after the results.", "values": {"filled_shells": {"La 5d": {"electrons_per_atom": 2.3, "centre_eV": -1.53, "lower_mark_eV": -3.4, "upper_mark_eV": -0.1}, "La 4f": {"electrons_per_atom": 0.1, "centre_eV": -1.88, "lower_mark_eV": -3.4, "upper_mark_eV": -0.1}, "Pd 4d": {"electrons_per_atom": 9.6, "centre_eV": -3.14, "lower_mark_eV": -3.5, "upper_mark_eV": -2.8}}, "states_at_the_fermi_level_per_eV_per_atom": 0.84, "mean_states_per_eV_per_atom_in_ranges_from_the_fermi_level": {"−1.5 to 0 eV": 0.54, "−0.3 to 0 eV": 0.64, "0 to 0.3 eV": 1.0, "0 to 1.5 eV": 1.38}, "shares_at_the_fermi_level_percent": {"Ca 3d": 38, "La 5d": 28, "Pd 4d": 4, "La 4f": 2, "the rest": 28}, "states_at_the_fermi_level_per_eV_per_atom_of_its_element": {"Ca 3d": 0.56, "La 5d": 1.65, "La 4f": 0.12, "Pd 4d": 0.12}}, "structure": {"cell": {"a": 8.182, "b": 6.609, "c": 8.417, "beta": 112.46}, "sites": [["Ca", "2e", 0.1081, 0.25, 0.4783], ["Ca", "2e", 0.8422, 0.25, 0.7699], ["Ca", "4f", 0.2657, 0.5008, 0.9162], ["La", "2e", 0.4755, 0.25, 0.351], ["Pd", "2e", 0.1026, 0.25, 0.1303], ["Pd", "2e", 0.4763, 0.25, 0.7389]], "relaxed_in": "r²SCAN", "starting_structure": "a calculated one from the Alexandria database"}, "ground_state": {"method": "r²SCAN", "program": "our DFT code", "energy_above_hull_meV_per_atom": 99, "magnetic_order": "none"}, "notes_on_the_results": {"notes": ["Within 1.5 eV of the Fermi level the density of states, per eV and atom and averaged over about 0.1 eV, is highest (2.96) at the upper end of that range. Within 1.5 eV of the Fermi level it is lowest (0.35) at the lower end of that range.", "The remaining notes are on the crystal's structure and ground state.", "Started from a learned potential's guess instead, DFT relaxes the crystal into another form, with space group P2_1/m and 30.59 Å³ per atom, which is 6 meV per atom lower, and which the energy above the hull doesn't count."]}, "run_times": {"this_property": ["Our DFT code, r²SCAN single point with density of states, 2 runs (14 atoms, 150 k-points, 810-point k-mesh for the density of states): 1.9 to 2.2 min each on 16 vCPUs (Intel Xeon).", "Of these, the runs added for the analysis of the shells (methods run: r²SCAN) used 35 vCPU-minutes.", "Of these, the runs added for the analysis of the Fermi level (methods run: r²SCAN) used 30 vCPU-minutes.", "A calculation may also rest on runs that weren't added for it."]}}